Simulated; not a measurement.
{"formula": "TlInSn2Cl8", "space_group": "P-1", "property": "relaxed structure and formation energy", "method": {"name": "r²SCAN+rVV10", "program": "our DFT code"}, "notes": ["The values with spin–orbit coupling rest on a further run, with no atom moved. All the others leave it out. In our tests on six compounds, our DFT code and VASP differed by 0.01 eV per atom on average in the coupling's effect on the formation energy.", "The hull is built from a list of measured and predicted phases of these elements, in the same method. Most of those were relaxed by a learned potential and then loosely by DFT, which in a few left the potential's cell as it was.", "Without spin–orbit coupling, which lowers free atoms of Tl, Pb, Bi and Po, the cohesive energy is too high.", "A label such as Cl1 counts that element's sites, in the structure's order.", "The formation energy is relative to hcp Tl, fcc In, grey Sn and Cl₂ molecules.", "Our list of phases has no other structure of this formula, so none was compared.", "Without spin–orbit coupling, the gap in r²SCAN+rVV10 of a halide of Tl or Pb is typically about 10% too narrow."], "structure": {"cell": {"a": 6.003, "b": 6.942, "c": 8.149, "alpha": 87.63, "beta": 74.15, "gamma": 93.22}, "sites": [["Tl", "1a", 0, 0, 0], ["In", "1b", 0, 0, 0.5], ["Sn", "2i", 0.4599, 0.4223, 0.2639], ["Cl", "2i", 0.2162, 0.2202, 0.6434], ["Cl", "2i", 0.1487, 0.7116, 0.6211], ["Cl", "2i", 0.2461, 0.5935, 0.0309], ["Cl", "2i", 0.3573, 0.0526, 0.2286]], "relaxed_in": "r²SCAN+rVV10", "before_relaxation": {"source": "a calculated one from the Alexandria database", "space_group": "P-1", "cell": {"a": 6.351, "b": 7.474, "c": 8.654, "alpha": 79.29, "beta": 74.26, "gamma": 87.02}, "sites": [["Tl", "1a", 0, 0, 0], ["In", "1b", 0, 0, 0.5], ["Sn", "2i", 0.4555, 0.3996, 0.2603], ["Cl", "2i", 0.1809, 0.1951, 0.6267], ["Cl", "2i", 0.2082, 0.7146, 0.5965], ["Cl", "2i", 0.2508, 0.6093, 0.0128], ["Cl", "2i", 0.3224, 0.0819, 0.2277]]}}, "values": {"formation_energy_eV_per_atom": -1.277, "energy_above_hull_meV_per_atom": 36, "cohesive_energy_eV_per_atom": 3.15, "band_gap_eV": 2.86, "gap_is_direct": false, "least_direct_gap_eV": 3.02, "density_g_per_cm3": 4.29, "volume_Å3_per_atom": 27.13, "magnetic_order": "none", "formation_energy_with_spin_orbit_eV_per_atom": -1.256, "band_gap_with_spin_orbit_eV": 2.83, "least_direct_gap_with_spin_orbit_eV": 3.0, "dimensions_of_bonding": 3, "is_polar": false, "nearest_neighbours_Å": {"In–Cl": 2.48, "Sn–Cl": 2.57, "Tl–Cl": 3.13}, "neighbours": {"Tl": "8 Cl at 3.13 to 3.68 Å [2 more Cl at 3.84 Å]", "In": "6 Cl (2 at 2.48, 2 at 2.51 and 2 at 2.62 Å) [InCl₆ octahedron, angles 85 to 95°]", "Sn": "6 Cl at 2.57 to 3.31 Å [1 more Cl at 3.57 Å]", "Cl1": "1 In at 2.48 Å, 1 Tl at 3.13 Å and 2 Sn at 3.26 and 3.31 Å", "Cl2": "1 In at 2.51 Å, 1 Sn at 2.94 Å (In–Cl–Sn 144°) and 1 Tl at 3.68 Å", "Cl3": "2 Sn at 2.57 and 2.82 Å (105° apart) and 1 Tl at 3.29 Å", "Cl4": "1 In at 2.62 Å, 1 Sn at 2.65 Å (In–Cl–Sn 97°) and 1 Tl at 3.22 Å"}, "shortest_distances_of_other_pairs_Å": {"In–Sn": 3.95}, "lowest_mixture_of_other_formulas": [{"formula": "TlSn2Cl5", "space_group": "I4/mcm", "share_of_atoms": 0.667, "formation_energy_eV_per_atom": -1.239, "structure_is_by_analogy": true}, {"formula": "InCl3", "space_group": "C2/m", "share_of_atoms": 0.333, "formation_energy_eV_per_atom": -1.461, "structure_is_by_analogy": true}], "energy_above_that_mixture_meV_per_atom": 36}, "notes_on_the_results": {"notes": ["DFT reaches this structure both by itself and after a learned potential has taken the relaxation's first steps. No distortion of lower symmetry was looked for, except any that an order of spins or orbitals brings, so the crystal may be unstable against one.", "Through its 8 Cl, Tl shares faces with 2 In, edges with 2 Sn, and corners with 8 Sn. Through its 6 Cl, In shares faces with 2 Tl, edges with 2 Sn, and corners with 4 Sn. Through its 6 Cl, Sn shares edges with 1 Tl, 1 In and 2 Sn, and corners with 4 Tl and 2 In.", "No moments survive from a start with parallel spins.", "The band gap is indirect, from a point near k = (−0.16, 0.4, 0.41) to the zone-boundary point k = (0, 0, 0.5). The least direct gap lies at a point near k = (0.11, 0.05, 0.37). Here k is in the reciprocal axes of the conventional cell."], "on_the_method": {"known_error": "On compounds with a large volume per atom in our tests, it missed measured formation enthalpies by 0.06 eV per atom and volumes by 1.7% on average. Its competing phases and elements may have used any of our builds. Put on one zero, their energies agreed within 0.13 meV per atom in nine of ten, but about one magnetic run in fifty ended in another state."}}, "run_times": {"relaxation_and_ground_state": ["The learned potential PET-MAD, first guess at the structure, which DFT may not use (12 atoms): 31 s on 4 vCPUs (AMD EPYC).", "Our DFT code, r²SCAN+rVV10 single point, 2 runs (12 atoms, spin-polarised): 4 s (36 k-points) and 24 s (32 k-points) on 16 vCPUs.", "Our DFT code, r²SCAN+rVV10 single point (12 atoms, 24 k-points): 16 s on 4 vCPUs (Intel Xeon).", "Our DFT code, r²SCAN+rVV10 relaxation, 4 runs (12 atoms): from 11 s (24 k-points, 6 steps) to 22 s (120 k-points, 2 steps) on 16 vCPUs (Intel Xeon), summing to 68 s.", "Our DFT code, r²SCAN+rVV10 single point with band energies, 3 runs (12 atoms, 36 k-points): from 9 s (bands at 59 k-points) to 17 s (bands at 140 k-points) on 16 vCPUs (Intel Xeon), summing to 38 s.", "Our DFT code, r²SCAN+rVV10+SOC single point with band energies (12 atoms, 24 k-points, bands at 16 k-points): 14 s on 16 vCPUs (Intel Xeon).", "Together these used 43 vCPU-minutes."]}}